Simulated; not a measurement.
{"formula": "Rb2YPuS4", "space_group": "P2/m", "property": "electric field gradients and quadrupole couplings", "method": {"name": "r²SCAN+rVV10", "program": "dft", "known_error": "In our tests on 74 crystals, none a known magnet or with a U, 83 quadrupole couplings lay typically 10% from the measured ones, but small ones can be far off, and in four salts with nearly degenerate d orbitals Fe's Mössbauer splittings were mostly 1.6 to 3 times too large."}, "notes": ["The gradients are for atoms at rest. Vzz is the tensor's principal value of largest size. A coupling is the size of eQVzz/h, for the isotope's tabulated quadrupole moment Q (Stone, IAEA, INDC(NDS)-0833, 2021). A site's number counts its element's sites in the structure's order.", "Spin–orbit coupling is left out, which can move the gradients at and beside Pu. In our tests it moved some heavy elements' by next to nothing, and Bi's in Bi₂Se₃ by over half.", "The gradients are those of the magnetic state, whose order, uneven filling of the orbitals or slight distortion can give a site a gradient or an asymmetry that the structure's symmetry forbids. Where it makes a site's atoms differ, the largest is given. An NQR line leaves out the hyperfine field of that order, which would split it.", "The remaining notes are on the crystal's structure and ground state.", "A partly filled 5f shell has several states in r²SCAN, and a calculation can end in one that is up to 0.1 eV per atom above the lowest, with another gap and another ranking of the magnetic orders.", "r²SCAN puts the filled 5f levels of plutonium too high and the empty ones too low, so the real gap may be much wider than r²SCAN's.", "r²SCAN+rVV10 can choose the wrong magnetic order, or give one to a crystal that really has none."], "caution": "The crystal's structure or ground state is in some doubt; see the notes after the results.", "structure": {"cell": {"a": 7.09, "b": 4.117, "c": 7.95, "beta": 107.33}, "sites": [["Rb", "1a", 0, 0, 0], ["Rb", "1e", 0.5, 0.5, 0], ["Y", "1f", 0, 0.5, 0.5], ["Pu", "1g", 0.5, 0, 0.5], ["S", "2m", 0.227, 0, 0.6943], ["S", "2n", 0.2638, 0.5, 0.3049]], "relaxed_in": "r²SCAN+rVV10", "starting_structure": "a calculated one from the Alexandria database"}, "values": {"sites": {"Rb1": {"Vzz_1e21_V_per_m2": -6.59, "asymmetry": 0.03, "Vzz_axis": "at 44° to its shortest bond (to S)", "isotope": "87Rb", "quadrupole_coupling_size_MHz": 21.3, "highest_NQR_line_MHz": 10.6}, "Rb2": {"Vzz_1e21_V_per_m2": -6.03, "asymmetry": 0.01, "Vzz_axis": "at 45° to its shortest bond (to S)", "isotope": "87Rb", "quadrupole_coupling_size_MHz": 19.5, "highest_NQR_line_MHz": 9.73}, "Y": {"Vzz_1e21_V_per_m2": 2.46, "asymmetry": 0.05}, "Pu": {"Vzz_1e21_V_per_m2": null}, "S1": {"Vzz_1e21_V_per_m2": 0.47, "asymmetry": 0.65, "isotope": "33S", "quadrupole_coupling_size_MHz": 0.783, "highest_NQR_line_MHz": 0.418}, "S2": {"Vzz_1e21_V_per_m2": -1.13, "asymmetry": 0.36, "isotope": "33S", "quadrupole_coupling_size_MHz": 1.9, "highest_NQR_line_MHz": 0.969}}}, "ground_state": {"method": "r²SCAN+rVV10", "program": "dft", "energy_above_hull_meV_per_atom": 2, "magnetic_order": "ferromagnetic", "kind_of_order_is_decided_in_this_method": false}, "notes_on_the_results": {"notes": ["In 10²¹ V/m², Vzz comes out as +16.1 (asymmetry 0.02) at Pu. That isn't given as a value, since the f shell may be partly filled, and this calculation can't be relied on for which of its orbitals are filled.", "The remaining notes are on the crystal's structure and ground state.", "The ground state's moments on plutonium are the spins alone, without the orbital moments that spin–orbit coupling brings. The real moments on plutonium, and their order, may be quite different, or they may vanish.", "The magnetic order is undecided, since the lowest states are too close to rank with confidence.", "The gap depends on the order: in r²SCAN+rVV10 and on the same k-points, another state, with opposed spins and no net moment, has a gap that is 0.30 eV wider."]}, "run_times": {"this_property": ["r²SCAN+rVV10 single point with electric field gradients (8 atoms, 192 k-points, spin-polarised): 40 s on 16 vCPUs (Intel Xeon)."]}}